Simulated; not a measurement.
{"material": "amorphous SiO₂/largely crystalline HfO₂ with an oxide layer of 75% Ca and 25% Sn", "family": "dipole layers between amorphous silica and largely crystalline hafnia", "design": {"dopant": "Sn", "codopant": "Ca", "share": 75}, "added_cations_1e14_per_cm2": {"Ca": 5.44, "Sn": 1.81}, "method": "Learned potentials made this structure. NEP89 quenched the two films, and PET-MAD relaxed them, and then, with every mass set to 25 u, melted the middle of the stack at 5000 K, held it at 3200 K for 4.5 ps, cooled it to 1400 K in 9 ps and then to 100 K, and relaxed it. r²SCAN at 500 eV (PAW, Γ point, dipole correction) then relaxed it for up to 12 steps, towards 0.12 eV/Å. Atoms tagged 0 stayed where the potentials put them, and those tagged 2 moved as one body. The undoped stacks' and crystalline oxides' values were calculated beforehand in the DFT code, with the same PAW files. A threshold shift is the vacuum step of a blank, which is the same stack with a layer of HfO₂, less this stack's.", "check_against_measurements": "This method missed its check: for six elements, differences between mean shifts were 0.32 V off, where 0.25 was allowed and predicting no change gives 0.44. That supports a large change's direction, and not its size. The other quantities are unchecked. No measured shift was compared for Ca. No measured shift was compared for Sn.", "limits": "There is no silicon channel, gate metal or fixed charge, and the layer was put at the interface by hand. The potentials have no explicit long-range electrostatics. PET-MAD's energies favour large dipoles more than r²SCAN's do, so it probably exaggerates differences between layers. The slab's free faces can set its gap. The melt's height is fixed by an assumed volume for each oxide, which the added thickness mostly repeats.", "note": "This is one small glass. Its step scatters from glass to glass by 0.6 to 1.2 V, depending on the layer, so only the mean of many is a prediction. A state's shares are as the DFT code divides it among the atoms, and another division would give other shares.", "zero_of_the_shifts": "The blank only adds HfO₂ to HfO₂, which should shift nothing, yet its vacuum step lies 0.26 ± 0.05 V from that of the stack with no layer, for an unknown cause. So the zero of these shifts is unsure by about that much, and those from the blank were mostly more negative than the measured ones.", "threshold_shift_of_all_cells_V": {"mean": -0.666, "standard_error": 0.08, "cells": 123, "mean_from_the_stack_with_no_layer": -0.394}, "r2SCAN": {"vacuum_step_hafnia_less_silica_eV": -0.251, "slab_gap_eV": 3.761, "highest_filled_state_shares": {"O": 0.95, "Si": 0.0, "Hf": 0.03, "Ca": 0.0, "Sn": 0.02}, "lowest_empty_state_shares": {"O": 0.56, "Si": 0.02, "Hf": 0.21, "Ca": 0.05, "Sn": 0.15}, "threshold_shift_V": -1.025, "largest_force_left_eV_per_angstrom": 0.1, "dopants": {"Ca": {"effective_coordination_number": 5.13, "oxygen_bond_angstrom": 2.362, "share_of_its_oxygens_on_Si": 0.52, "share_of_its_oxygens_on_Hf": 0.78}, "Sn": {"effective_coordination_number": 5.69, "oxygen_bond_angstrom": 2.073, "share_of_its_oxygens_on_Si": 0.17, "share_of_its_oxygens_on_Hf": 0.92}}, "Si_O_Si_bridges": 41, "oxygens_on_one_Si": 15, "O_O_bonds": 0}, "structure_from_the_learned_potentials": {"cell_angstrom": [10.5, 10.5, 29.0], "elements": "O O O O O O Si O Si Si Si O O O O O Si Si Si O O O O O O Si Si Si O O O Si O O O O Si O O O O Si O O O O Si Si O O Si Si O O Si O O O O O Si Si Si Si O O O Si O O O Si O O Hf O O Hf Hf Hf O O O Hf O O O O Hf O O O Hf O O Hf O O O O Hf O Hf O O Hf O O O O O O Hf Hf Hf O Hf Hf O O O Hf Hf O Hf O O O Hf O Hf O O O O O O O O Hf Hf O O Hf O O Ca Ca O O O O Ca Ca Sn Ca Sn O O Ca O O", "tags": "010001100100101110101101100111011110100001101111011100001100000110101010222211121121122122122121222111221222211122111111122211121211212121222211111111111111111111", "positions_angstrom": [[2.609, 7.785, 8.392], [7.637, 2.674, 10.968], [5.663, 5.964, 8.609], [4.306, 8.141, 6.444], [8.296, 1.01, 6.281], [6.972, 9.97, 10.225], [9.157, 2.205, 11.359], [8.242, 5.737, 7.604], [5.286, 4.387, 8.543], [0.259, 5.605, 14.338], [10.488, 8.053, 6.558], [6.395, 3.799, 7.534], [1.358, 1.818, 9.555], [2.153, 3.563, 5.824], [5.388, 3.648, 9.944], [1.084, 9.628, 9.796], [3.626, 1.343, 14.475], [8.825, 5.439, 6.118], [1.28, 8.094, 9.242], [3.838, 4.085, 7.881], [4.843, 0.953, 10.434], [0.46, 5.688, 12.457], [0.274, 1.742, 6.114], [10.0, 3.326, 10.507], [3.656, 1.014, 12.853], [6.728, 1.001, 6.611], [0.624, 3.317, 6.358], [4.803, 6.83, 15.437], [7.723, 6.788, 9.962], [9.751, 0.779, 10.79], [6.477, 1.127, 8.239], [5.8, 0.19, 9.364], [9.783, 4.231, 14.175], [9.238, 1.935, 12.94], [5.483, 2.764, 12.338], [6.797, 8.0, 7.628], [0.785, 3.367, 9.497], [1.538, 8.068, 6.04], [9.853, 0.628, 8.308], [2.889, 5.972, 6.369], [6.051, 10.086, 6.187], [1.607, 5.665, 11.34], [2.284, 0.734, 15.03], [4.785, 4.361, 5.464], [6.084, 7.316, 16.328], [1.649, 4.571, 10.131], [5.01, 1.215, 12.022], [0.312, 0.559, 9.598], [9.567, 6.902, 5.82], [4.984, 0.813, 15.186], [6.974, 9.476, 11.783], [7.225, 6.629, 11.556], [9.976, 4.324, 5.788], [4.895, 9.647, 8.509], [7.15, 6.618, 8.421], [6.222, 2.207, 5.627], [3.752, 7.485, 19.251], [1.287, 7.162, 10.587], [7.487, 4.775, 5.355], [0.604, 3.731, 7.912], [3.409, 4.463, 6.347], [5.507, 8.925, 7.19], [6.265, 3.812, 5.913], [6.349, 3.616, 11.234], [3.044, 5.474, 12.06], [0.049, 7.833, 8.21], [6.542, 5.145, 11.677], [2.859, 7.511, 6.809], [0.115, 7.292, 14.348], [9.984, 9.557, 6.209], [3.779, 2.988, 14.566], [9.77, 0.587, 6.702], [8.811, 3.649, 21.631], [1.818, 8.9, 21.638], [7.061, 10.314, 22.116], [3.561, 1.254, 23.645], [0.073, 4.882, 19.985], [5.516, 9.5, 15.857], [3.306, 5.871, 18.118], [5.313, 2.401, 23.219], [10.127, 10.476, 14.823], [10.293, 2.281, 19.611], [3.566, 8.945, 23.596], [0.324, 0.905, 18.169], [1.748, 4.969, 14.559], [1.814, 6.178, 21.828], [7.064, 6.504, 23.64], [2.114, 1.812, 18.638], [7.063, 5.064, 22.115], [1.814, 3.65, 21.634], [10.276, 2.385, 16.714], [5.316, 3.647, 21.632], [3.562, 10.313, 22.12], [10.211, 5.616, 16.068], [8.813, 8.898, 21.634], [5.478, 3.641, 19.427], [0.064, 6.504, 23.643], [5.312, 0.926, 21.831], [7.063, 1.255, 23.641], [7.344, 9.484, 15.173], [8.41, 0.472, 14.245], [8.994, 10.294, 18.025], [8.812, 2.401, 23.216], [3.564, 3.696, 23.59], [5.134, 6.04, 14.069], [1.815, 7.649, 23.22], [1.813, 0.928, 21.83], [0.062, 1.256, 23.643], [3.565, 6.502, 23.641], [5.36, 2.518, 17.866], [0.023, 7.619, 19.546], [3.505, 4.505, 19.852], [0.063, 10.315, 22.119], [3.563, 5.064, 22.114], [0.06, 6.132, 18.113], [1.756, 7.239, 17.711], [5.256, 8.9, 19.553], [3.522, 4.852, 13.873], [8.826, 7.326, 17.65], [3.521, 9.939, 20.018], [3.771, 5.757, 16.086], [5.314, 7.65, 23.216], [1.813, 2.401, 23.218], [0.062, 8.946, 23.594], [7.177, 6.061, 17.997], [5.307, 5.229, 18.115], [7.04, 10.03, 20.012], [8.813, 0.925, 21.828], [1.822, 8.777, 19.356], [5.311, 8.898, 21.632], [8.795, 8.824, 19.34], [7.332, 5.001, 16.036], [5.314, 6.176, 21.826], [7.176, 2.423, 19.686], [7.061, 8.947, 23.591], [1.654, 4.714, 17.988], [7.063, 3.698, 23.592], [4.038, 8.276, 15.2], [0.06, 3.697, 23.59], [0.063, 5.065, 22.116], [8.814, 7.65, 23.219], [8.814, 6.177, 21.829], [0.198, 10.103, 19.963], [8.781, 3.514, 19.666], [6.101, 0.134, 12.591], [8.843, 4.658, 18.015], [10.093, 7.944, 12.277], [8.277, 7.177, 15.119], [7.811, 2.098, 15.481], [7.107, 4.967, 19.91], [8.33, 6.742, 12.687], [8.388, 9.588, 12.54], [7.015, 0.912, 18.134], [1.408, 9.076, 15.588], [1.63, 3.429, 19.563], [5.792, 3.209, 15.862], [8.995, 3.83, 16.016], [5.45, 9.806, 17.745], [1.499, 9.838, 17.685], [0.589, 2.127, 14.58], [6.884, 7.636, 19.227], [6.29, 7.989, 11.786]]}, "structure_after_r2SCAN": {"cell_angstrom": [10.5, 10.5, 29.0], "elements": "O O O O O O Si O Si Si Si O O O O O Si Si Si O O O O O O Si Si Si O O O Si O O O O Si O O O O Si O O O O Si Si O O Si Si O O Si O O O O O Si Si Si Si O O O Si O O O Si O O Hf O O Hf Hf Hf O O O Hf O O O O Hf O O O Hf O O Hf O O O O Hf O Hf O O Hf O O O O O O Hf Hf Hf O Hf Hf O O O Hf Hf O Hf O O O Hf O Hf O O O O O O O O Hf Hf O O Hf O O Ca Ca O O O O Ca Ca Sn Ca Sn O O Ca O O", "tags": "010001100100101110101101100111011110100001101111011100001100000110101010222211121121122122122121222111221222211122111111122211121211212121222211111111111111111111", "positions_angstrom": [[2.609, 7.785, 8.392], [7.616, 2.625, 10.825], [5.663, 5.964, 8.609], [4.306, 8.141, 6.444], [8.296, 1.01, 6.281], [6.91, 9.997, 10.257], [9.121, 2.207, 11.3], [8.242, 5.737, 7.604], [5.286, 4.387, 8.543], [0.019, 5.787, 14.198], [10.488, 8.053, 6.558], [6.395, 3.799, 7.534], [1.374, 1.87, 9.554], [2.153, 3.563, 5.824], [5.359, 3.672, 9.956], [1.135, 9.694, 9.721], [3.428, 1.557, 14.296], [8.825, 5.439, 6.118], [1.281, 8.149, 9.217], [3.838, 4.085, 7.881], [4.776, 1.012, 10.353], [0.272, 5.792, 12.352], [0.274, 1.742, 6.114], [9.974, 3.329, 10.469], [3.456, 1.209, 12.678], [6.728, 1.001, 6.611], [0.624, 3.317, 6.358], [4.634, 7.076, 15.235], [7.721, 6.784, 9.955], [9.791, 0.78, 10.802], [6.477, 1.127, 8.239], [5.771, 0.211, 9.359], [9.509, 4.433, 14.039], [9.154, 2.026, 12.887], [5.562, 2.68, 12.324], [6.797, 8.0, 7.628], [0.774, 3.407, 9.498], [1.538, 8.068, 6.04], [9.853, 0.628, 8.308], [2.889, 5.972, 6.369], [6.051, 10.086, 6.187], [1.476, 5.776, 11.305], [2.097, 0.957, 14.873], [4.785, 4.361, 5.464], [5.865, 7.567, 16.175], [1.58, 4.654, 10.121], [4.883, 1.225, 11.953], [0.336, 0.606, 9.586], [9.567, 6.902, 5.82], [4.806, 1.069, 14.991], [6.813, 9.464, 11.803], [7.19, 6.623, 11.545], [9.976, 4.324, 5.788], [4.895, 9.647, 8.509], [7.15, 6.618, 8.421], [6.222, 2.207, 5.627], [3.464, 7.782, 19.069], [1.213, 7.265, 10.567], [7.487, 4.775, 5.355], [0.604, 3.731, 7.912], [3.409, 4.463, 6.347], [5.507, 8.925, 7.19], [6.265, 3.812, 5.913], [6.362, 3.577, 11.215], [2.893, 5.675, 12.057], [0.049, 7.833, 8.21], [6.613, 5.094, 11.678], [2.859, 7.511, 6.809], [0.042, 7.49, 14.182], [9.984, 9.557, 6.209], [3.569, 3.203, 14.36], [9.77, 0.587, 6.702], [8.533, 3.946, 21.442], [1.54, 9.197, 21.449], [6.783, 10.611, 21.928], [3.283, 1.551, 23.456], [-0.196, 5.176, 19.8], [5.308, 9.745, 15.673], [3.037, 6.174, 17.937], [5.035, 2.698, 23.03], [9.98, 10.696, 14.892], [10.023, 2.566, 19.442], [3.288, 9.242, 23.407], [0.066, 1.181, 18.006], [1.446, 5.026, 14.486], [1.536, 6.476, 21.64], [6.786, 6.802, 23.452], [1.855, 2.111, 18.476], [6.785, 5.361, 21.926], [1.536, 3.948, 21.445], [10.047, 2.692, 16.583], [5.038, 3.944, 21.443], [3.284, 10.61, 21.931], [9.912, 5.903, 15.882], [8.535, 9.195, 21.446], [5.196, 3.934, 19.221], [-0.214, 6.802, 23.454], [5.034, 1.224, 21.642], [6.785, 1.552, 23.452], [7.171, 9.72, 15.138], [8.295, 0.669, 14.261], [8.717, 10.595, 17.861], [8.534, 2.699, 23.027], [3.286, 3.993, 23.401], [4.992, 6.177, 13.95], [1.537, 7.946, 23.032], [1.535, 1.225, 21.641], [-0.216, 1.553, 23.454], [3.287, 6.8, 23.452], [5.116, 2.858, 17.626], [-0.24, 7.915, 19.364], [3.225, 4.8, 19.658], [-0.215, 10.612, 21.93], [3.285, 5.361, 21.926], [-0.206, 6.434, 17.952], [1.485, 7.539, 17.494], [4.986, 9.195, 19.372], [3.267, 5.094, 13.896], [8.558, 7.616, 17.483], [3.256, 10.235, 19.828], [3.487, 6.096, 15.877], [5.036, 7.948, 23.028], [1.535, 2.698, 23.03], [-0.216, 9.243, 23.405], [6.904, 6.336, 17.834], [5.018, 5.552, 17.939], [6.755, 10.325, 19.81], [8.535, 1.222, 21.639], [1.567, 9.074, 19.193], [5.033, 9.196, 21.443], [8.514, 9.12, 19.164], [7.072, 5.225, 15.901], [5.036, 6.473, 21.637], [6.89, 2.705, 19.484], [6.783, 9.244, 23.402], [1.389, 5.017, 17.807], [6.785, 3.995, 23.404], [3.889, 8.514, 14.919], [-0.218, 3.994, 23.401], [-0.215, 5.362, 21.927], [8.536, 7.948, 23.031], [8.536, 6.474, 21.64], [-0.072, 10.399, 19.776], [8.5, 3.783, 19.488], [5.76, -0.013, 12.548], [8.6, 4.952, 17.854], [9.973, 8.119, 12.164], [8.154, 7.475, 15.045], [7.608, 2.298, 15.385], [6.83, 5.245, 19.713], [8.271, 6.858, 12.676], [8.201, 9.689, 12.587], [6.731, 1.201, 17.923], [1.255, 9.267, 15.496], [1.344, 3.729, 19.379], [5.622, 3.426, 15.592], [8.744, 4.092, 15.881], [5.159, 10.074, 17.544], [1.26, 10.136, 17.534], [0.448, 2.445, 14.512], [6.607, 7.923, 19.05], [6.202, 7.95, 11.727]]}, "run_times": ["melt and quench of 2 cells with the learned potential PET-MAD, 64 runs (162 atoms): 1,901 to 6,134 s each on 4 vCPUs (AMD EPYC, Intel Xeon).", "r²SCAN relaxation, 128 runs (162 atoms): 123 to 1,045 s each on 16 vCPUs (AMD EPYC, Intel Xeon).", "HSE06 single point, 4 runs (162 atoms): 644 to 1,051 s each on 16 vCPUs (Intel Xeon)."]}